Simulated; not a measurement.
{"formula": "Ba2ZnWO6", "space_group": "Fm-3m", "property": "an insulator's gap by GW with its levels iterated, and r²SCAN's screening held", "method": {"name": "evGW₀, starting from the crystal as relaxed in r²SCAN", "program": "VASP 6.6.1; our DFT code", "as_run": ["evGW₀, by VASP on top of our DFT code's G₀W₀, on the structure that r²SCAN relaxed in our DFT code, without spin–orbit coupling or phonons. The levels in G are iterated, while the orbitals and the screening stay r²SCAN's."], "by_quantity": ["band gap, least direct gap: evGW₀"], "in_general": "The quasiparticle levels are put back into the Green's function until they reproduce themselves, while the orbitals and the screening stay r²SCAN's. That suits s and p semiconductors, and fails where r²SCAN's bands are poor. Spin–orbit coupling and phonons are left out. On nine simple solids it missed measured gaps, with phonons' effect removed, by 0.1 eV on average and 0.4 at worst. Our DFT code calculates the first step and VASP the further cycles. Our own scripts extrapolate the first step in plane waves and k-points, add the cycles' change, and interpolate onto denser bands."}, "notes": ["evGW₀, by VASP on top of our DFT code's G₀W₀, on the structure that r²SCAN relaxed in our DFT code, without spin–orbit coupling or phonons. The levels in G are iterated, while the orbitals and the screening stay r²SCAN's."], "values": {"band_gap_by_evGW₀_in_eV": 5.04, "least_direct_gap_by_evGW₀_in_eV": 5.11}, "structure": {"cell": {"a": 8.126}, "sites": [["Ba", "8c", 0.25, 0.25, 0.25], ["Zn", "4a", 0, 0, 0], ["W", "4b", 0.5, 0.5, 0.5], ["O", "24e", 0.2627, 0, 0]], "relaxed_in": "r²SCAN", "starting_structure": "a calculated one from the Materials Project"}, "notes_on_the_results": {"notes": ["Band gap by evGW₀: 5.04 eV, indirect, from Γ to X. The least direct gap is 5.11 eV, at X. Other k-points, in another valley or along a flat band, lie so near an edge in energy that whether the gap is direct is too close to tell. In r²SCAN the valence-band top lies elsewhere, at a point near k = (0.44, 0.44, 0.05). Here k is in the reciprocal axes of the conventional cell.", "Between the two edge states r²SCAN gives a gap of 3.49 eV, one step of GW from it gives 4.80 and evGW₀ gives 5.04.", "One step keeps only the share Z of the correction, 0.75 at the top and 0.80 at the bottom, and iterating the levels restores part of the rest.", "Convergence: the first step is our DFT code's, extrapolated in its k-mesh and basis, with a remainder that is fitted to higher cutoffs in small cells. What the cycles add to it is VASP's, on 16 k-points with the screening cut off at 100 eV. The numerical error is about ±0.08 eV, its largest part from the first step's extrapolations."], "on_the_method": {"caveats": ["The numerical error is about ±0.08 eV, its largest part from the first step's extrapolations."], "uncertainty_of_the_calculation": {"band gap": "0.08 eV"}}}, "run_times": {"this_calculation": ["Our DFT code, G₀W₀@r²SCAN quasiparticle energies with their ground state, 5 runs (10 atoms): from 20 s (16 k-points, 346 bands, 100 eV screening cutoff) to 4.8 min (4 k-points, 1,329 bands, 260 eV screening cutoff) on 4 vCPUs, summing to 10 min.", "Our DFT code, G₀W₀@r²SCAN quasiparticle energies with their ground state (10 atoms, 4 k-points, 2,489 bands, 400 eV screening cutoff): 4.9 min on 16 vCPUs (Intel Xeon).", "Our DFT code, r²SCAN single point with band energies (10 atoms, 4×4×4 k-mesh, bands at 4 k-points): 4 s on 4 vCPUs (Intel Xeon)."]}}